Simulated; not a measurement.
{"formula": "Mg2NiIr3Sn4", "space_group": "P-4m2", "property": "relaxed structure and formation energy", "method": {"name": "r²SCAN", "program": "our DFT code", "known_error": "On alloys and other crystals with few anions or none in our tests, it missed measured formation enthalpies by 0.05 eV per atom and volumes by 1.5% on average. Its competing phases and elements may have used any of our builds. Put on one zero, their energies agreed within 0.13 meV per atom in nine of ten, but about one magnetic run in fifty ended in another state."}, "notes": ["The values with spin–orbit coupling rest on a further run, with no atom moved. All the others leave it out. In our tests on six compounds, our DFT code and VASP differed by 0.01 eV per atom on average in the coupling's effect on the formation energy.", "The hull is built from a list of measured and predicted phases of these elements, in the same method. Most of those were relaxed by a learned potential and then loosely by DFT, which in a few left the potential's cell as it was.", "In our tests the cohesive energies of 22 transition metals missed by 0.4 eV per atom on average, and a compound carries its elements' errors in proportion.", "The states at the Fermi level are averaged over about 0.1 eV.", "A label such as Ir1 counts that element's sites, in the structure's order.", "Our list of phases has no other structure of this formula, so none was compared.", "r²SCAN puts grey tin, the reference for Sn, about 0.1 eV per atom too far below white tin, the metal (against the real difference in Mehl et al., arXiv:2010.07168). So a metal's formation energy can be about 0.1 eV too high for each Sn atom, as our fit to measured intermetallics also finds, with a wide scatter. That changes its energy above the hull only where elemental Sn is a competing phase."], "structure": {"cell": {"a": 4.131, "c": 11.667}, "sites": [["Mg", "2g", 0, 0.5, 0.2665], ["Ni", "1a", 0, 0, 0], ["Ir", "1b", 0.5, 0.5, 0], ["Ir", "2g", 0, 0.5, 0.6449], ["Sn", "1c", 0.5, 0.5, 0.5], ["Sn", "1d", 0, 0, 0.5], ["Sn", "2g", 0, 0.5, 0.8667]], "relaxed_in": "r²SCAN", "before_relaxation": {"source": "a guess, made by putting other elements into a known structure and scaling its cell", "space_group": "P-4m2", "cell": {"a": 4.187, "c": 11.376}, "sites": [["Mg", "2g", 0, 0.5, 0.2427], ["Ni", "1a", 0, 0, 0], ["Ir", "1b", 0.5, 0.5, 0], ["Ir", "2g", 0, 0.5, 0.6395], ["Sn", "1c", 0.5, 0.5, 0.5], ["Sn", "1d", 0, 0, 0.5], ["Sn", "2g", 0, 0.5, 0.8686]]}}, "values": {"formation_energy_eV_per_atom": -0.114, "energy_above_hull_meV_per_atom": 240, "cohesive_energy_eV_per_atom": 4.36, "band_gap_eV": 0.0, "states_at_fermi_level_per_eV_per_atom": 0.4, "unenhanced_sommerfeld_coefficient_mJ_per_K2_per_mol_of_atoms": 0.95, "density_g_per_cm3": 9.67, "volume_Å3_per_atom": 19.91, "magnetic_order": "none", "formation_energy_with_spin_orbit_eV_per_atom": -0.1, "band_gap_with_spin_orbit_eV": 0.0, "states_at_fermi_level_with_spin_orbit_per_eV_per_atom": 0.41, "dimensions_of_bonding": 3, "is_polar": false, "nearest_neighbours_Å": {"Ir–Sn": 2.59, "Ni–Sn": 2.59, "Mg–Ir": 3.1}, "neighbours": {"Mg": "4 Ir at 3.10 Å and 8 Sn (4 at 3.31 and 4 at 3.42 Å)", "Ni": "4 Sn at 2.59 Å and 4 Ir at 2.92 Å", "Ir1": "4 Sn at 2.59 Å and 4 Ni at 2.92 Å", "Ir2": "5 Sn (1 at 2.59 and 4 at 2.67 Å) and 4 Mg at 3.10 Å", "Sn1 and Sn2": "4 Ir at 2.67 Å, 4 Sn at 2.92 Å and 4 Mg at 3.42 Å [distorted cuboctahedron]", "Sn3": "2 Ni at 2.59 Å, 3 Ir at 2.59 Å and 4 Mg at 3.31 Å"}, "shortest_distances_of_other_pairs_Å": {"Mg–Ni": 3.73}, "lowest_mixture_of_other_formulas": [{"formula": "IrSn2", "space_group": "Fm-3m", "share_of_atoms": 0.325, "formation_energy_eV_per_atom": -0.298, "structure_is_from": "the Materials Project"}, {"formula": "Mg2Ir3Sn", "space_group": "P-3m1", "share_of_atoms": 0.275, "formation_energy_eV_per_atom": -0.427, "structure_is_by_analogy": true}, {"formula": "Mg2IrSn", "space_group": "P6_3/mmc", "share_of_atoms": 0.217, "formation_energy_eV_per_atom": -0.452, "structure_is_from": "OQMD"}, {"formula": "Ni6Sn5", "space_group": "C2/c", "share_of_atoms": 0.183, "formation_energy_eV_per_atom": -0.226, "structure_is_from": "our own calculations"}], "energy_above_that_mixture_meV_per_atom": 240}, "notes_on_the_results": {"notes": ["DFT reaches this structure both by itself and after a learned potential has taken the relaxation's first steps. No distortion of lower symmetry was looked for, except any that an order of spins or orbitals brings, so the crystal may be unstable against one.", "The formation energy is relative to hcp Mg, ferromagnetic fcc Ni, fcc Ir and grey Sn.", "No lower state came from starting with parallel or opposed spins."]}, "run_times": {"relaxation_and_ground_state": ["The learned potential PET-OMat, first guess at the structure, which DFT may not use (10 atoms): 11 s on 4 vCPUs (AMD EPYC).", "Our DFT code, r²SCAN single point, 9 runs: from 12 s (10 atoms, 144 k-points, light settings) to 58 s (20 atoms, 72 k-points, spin-polarised, light settings) on 4 vCPUs (AMD EPYC), summing to 4.3 min.", "Our DFT code, r²SCAN single point (20 atoms, 72 k-points, spin-polarised, light settings): 23 s on 16 vCPUs (AMD EPYC).", "Our DFT code, r²SCAN relaxation (10 atoms, 196 k-points, 5 steps): 12 s on 16 vCPUs (AMD EPYC).", "Our DFT code, r²SCAN relaxation (10 atoms, 100 k-points, 6 steps): 24 s on 4 vCPUs (AMD EPYC).", "Our DFT code, r²SCAN single point with band energies (10 atoms, 256 k-points, bands at 121 k-points): 15 s on 16 vCPUs (AMD EPYC).", "Our DFT code, r²SCAN single point with density of states (10 atoms, 147 k-points, 1,176-point k-mesh for the density of states): 12 s on 16 vCPUs (AMD EPYC).", "Our DFT code, r²SCAN+SOC single point with density of states (10 atoms, 147 k-points, 1,176-point k-mesh for the density of states): 36 s on 16 vCPUs (AMD EPYC).", "Together these used 46 vCPU-minutes."]}}